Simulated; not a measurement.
{"series": "Responses to fields and strains: AlN with 8 Mg on cation sites and 8 X on cation sites, in a cell of 48 formula units, as a film at 0% strain", "what_changes": "the element X", "about": "These values are gathered from the members' own records, and the series may have further members that aren't given here. A pair of members is compared in the methods that have both. The methods disagree on it if two put it in opposite orders, each by more than any stated margin, and it's otherwise too close to tell if one is within that margin. Signs are counted likewise. A percentage is null where the mean size is within the margin. Agreement between methods doesn't show that they're right.", "quantities": [{"quantity": "the wurtzite phase's static permittivity along c", "methods_and_checks": ["DFT, for one domain at 0 K, from structures that the learned potential PET-MAD proposed. Each functional has its own relaxations. Against measurements, the static permittivity of stress-free cells in r²SCAN+rVV10 had errors of −35 to +15% (9 values) in AlN and its alloys."], "members": [{"member": "Ti", "r²SCAN+rVV10": 11.67, "r²SCAN": 11.68, "PBEsol": 12.6, "LDA": 12.36}, {"member": "Zr", "r²SCAN+rVV10": 12.79, "r²SCAN": 12.78, "PBEsol": 13.75, "LDA": 13.54}, {"member": "Hf", "r²SCAN+rVV10": 11.94, "r²SCAN": 11.9, "PBEsol": 12.79, "LDA": 12.61}, {"member": "Si", "r²SCAN+rVV10": 9.37, "r²SCAN": 9.41, "PBEsol": 10.06, "LDA": 9.78}], "agreement": {"margin": 0.05, "all methods": {"on_each_member's_sign": {"agree": 4, "disagree": 0}, "on_each_pair's_order": {"agree": 6, "disagree": 0}}, "r²SCAN against r²SCAN+rVV10": {"on_each_member's_sign": {"agree": 4, "disagree": 0}, "on_each_pair's_order": {"agree": 6, "disagree": 0}, "mean_difference": 0.0, "mean_absolute_difference_as_percent_of_the_mean_size": 0.2, "mean_absolute_difference_in_changes_between_members_as_percent_of_their_mean_size": 2.5}, "PBEsol against r²SCAN+rVV10": {"on_each_member's_sign": {"agree": 4, "disagree": 0}, "on_each_pair's_order": {"agree": 6, "disagree": 0}, "mean_difference": 0.858, "mean_absolute_difference_as_percent_of_the_mean_size": 7.5, "mean_absolute_difference_in_changes_between_members_as_percent_of_their_mean_size": 8.5}, "LDA against r²SCAN+rVV10": {"on_each_member's_sign": {"agree": 4, "disagree": 0}, "on_each_pair's_order": {"agree": 6, "disagree": 0}, "mean_difference": 0.63, "mean_absolute_difference_as_percent_of_the_mean_size": 5.5, "mean_absolute_difference_in_changes_between_members_as_percent_of_their_mean_size": 9.9}}}, {"quantity": "the wurtzite phase's e33, in C/m²", "methods_and_checks": ["DFT, for one domain at 0 K, from structures that the learned potential PET-MAD proposed. Each functional has its own relaxations. Against measurements, the constants e of stress-free cells in r²SCAN+rVV10 had errors of −13 to +24% (14 values) in AlN and its alloys."], "members": [{"member": "Ti", "r²SCAN+rVV10": 1.9, "r²SCAN": 1.82, "PBEsol": 1.98, "LDA": 2.11}, {"member": "Zr", "r²SCAN+rVV10": 2.37, "r²SCAN": 2.29, "PBEsol": 2.49, "LDA": 2.62}, {"member": "Hf", "r²SCAN+rVV10": 2.37, "r²SCAN": 2.28, "PBEsol": 2.45, "LDA": 2.58}, {"member": "Si", "r²SCAN+rVV10": 1.45, "r²SCAN": 1.39, "PBEsol": 1.51, "LDA": 1.59}], "agreement": {"margin": 0.015, "all methods": {"on_each_member's_sign": {"agree": 4, "disagree": 0}, "on_each_pair's_order": {"agree": 5, "disagree": 0, "too_close_to_tell": 1}}, "r²SCAN against r²SCAN+rVV10": {"on_each_member's_sign": {"agree": 4, "disagree": 0}, "on_each_pair's_order": {"agree": 5, "disagree": 0, "too_close_to_tell": 1}, "mean_difference": -0.0775, "mean_absolute_difference_as_percent_of_the_mean_size": 3.8, "mean_absolute_difference_in_changes_between_members_as_percent_of_their_mean_size": 2.8}, "PBEsol against r²SCAN+rVV10": {"on_each_member's_sign": {"agree": 4, "disagree": 0}, "on_each_pair's_order": {"agree": 5, "disagree": 0, "too_close_to_tell": 1}, "mean_difference": 0.085, "mean_absolute_difference_as_percent_of_the_mean_size": 4.2, "mean_absolute_difference_in_changes_between_members_as_percent_of_their_mean_size": 5.6}, "LDA against r²SCAN+rVV10": {"on_each_member's_sign": {"agree": 4, "disagree": 0}, "on_each_pair's_order": {"agree": 5, "disagree": 0, "too_close_to_tell": 1}, "mean_difference": 0.203, "mean_absolute_difference_as_percent_of_the_mean_size": 10.0, "mean_absolute_difference_in_changes_between_members_as_percent_of_their_mean_size": 10.2}}}, {"quantity": "the wurtzite phase's d33 with its plane clamped, in pm/V", "methods_and_checks": ["DFT, for one domain at 0 K, from structures that the learned potential PET-MAD proposed. Each functional has its own relaxations. Against measurements, the constants d of stress-free cells in r²SCAN+rVV10 had errors of −22 to +28% (9 values) in AlN and its alloys."], "members": [{"member": "Ti", "r²SCAN+rVV10": 7.33, "r²SCAN": 6.98, "PBEsol": 8.44, "LDA": 8.75}, {"member": "Zr", "r²SCAN+rVV10": 10.17, "r²SCAN": 9.78, "PBEsol": 11.97, "LDA": 12.12}, {"member": "Hf", "r²SCAN+rVV10": 10.22, "r²SCAN": 9.75, "PBEsol": 11.73, "LDA": 11.96}, {"member": "Si", "r²SCAN+rVV10": 4.16, "r²SCAN": 4.01, "PBEsol": 4.72, "LDA": 4.71}], "agreement": {"margin": 0.05, "all methods": {"on_each_member's_sign": {"agree": 4, "disagree": 0}, "on_each_pair's_order": {"agree": 5, "disagree": 0, "too_close_to_tell": 1}}, "r²SCAN against r²SCAN+rVV10": {"on_each_member's_sign": {"agree": 4, "disagree": 0}, "on_each_pair's_order": {"agree": 5, "disagree": 0, "too_close_to_tell": 1}, "mean_difference": -0.34, "mean_absolute_difference_as_percent_of_the_mean_size": 4.3, "mean_absolute_difference_in_changes_between_members_as_percent_of_their_mean_size": 4.8}, "PBEsol against r²SCAN+rVV10": {"on_each_member's_sign": {"agree": 4, "disagree": 0}, "on_each_pair's_order": {"agree": 5, "disagree": 0, "too_close_to_tell": 1}, "mean_difference": 1.24, "mean_absolute_difference_as_percent_of_the_mean_size": 15.6, "mean_absolute_difference_in_changes_between_members_as_percent_of_their_mean_size": 19.6}, "LDA against r²SCAN+rVV10": {"on_each_member's_sign": {"agree": 4, "disagree": 0}, "on_each_pair's_order": {"agree": 5, "disagree": 0, "too_close_to_tell": 1}, "mean_difference": 1.41, "mean_absolute_difference_as_percent_of_the_mean_size": 17.8, "mean_absolute_difference_in_changes_between_members_as_percent_of_their_mean_size": 21.5}}}, {"quantity": "the wurtzite phase's thickness coupling kt², in %", "methods_and_checks": ["DFT, for one domain at 0 K, from structures that the learned potential PET-MAD proposed. Each functional has its own relaxations. Against measurements, the coupling of stress-free cells in r²SCAN+rVV10 had errors of −4 to +94% (7 values) in AlN and its alloys."], "members": [{"member": "Ti", "r²SCAN+rVV10": 11.9, "r²SCAN": 10.9, "PBEsol": 13.0, "LDA": 14.4}, {"member": "Zr", "r²SCAN+rVV10": 17.5, "r²SCAN": 16.5, "PBEsol": 19.7, "LDA": 20.9}, {"member": "Hf", "r²SCAN+rVV10": 18.6, "r²SCAN": 17.4, "PBEsol": 20.3, "LDA": 21.7}, {"member": "Si", "r²SCAN+rVV10": 6.8, "r²SCAN": 6.3, "PBEsol": 7.4, "LDA": 7.9}], "agreement": {"margin": 0.15, "all methods": {"on_each_member's_sign": {"agree": 4, "disagree": 0}, "on_each_pair's_order": {"agree": 6, "disagree": 0}}, "r²SCAN against r²SCAN+rVV10": {"on_each_member's_sign": {"agree": 4, "disagree": 0}, "on_each_pair's_order": {"agree": 6, "disagree": 0}, "mean_difference": -0.925, "mean_absolute_difference_as_percent_of_the_mean_size": 6.8, "mean_absolute_difference_in_changes_between_members_as_percent_of_their_mean_size": 5.1}, "PBEsol against r²SCAN+rVV10": {"on_each_member's_sign": {"agree": 4, "disagree": 0}, "on_each_pair's_order": {"agree": 6, "disagree": 0}, "mean_difference": 1.4, "mean_absolute_difference_as_percent_of_the_mean_size": 10.2, "mean_absolute_difference_in_changes_between_members_as_percent_of_their_mean_size": 13.2}, "LDA against r²SCAN+rVV10": {"on_each_member's_sign": {"agree": 4, "disagree": 0}, "on_each_pair's_order": {"agree": 6, "disagree": 0}, "mean_difference": 2.52, "mean_absolute_difference_as_percent_of_the_mean_size": 18.4, "mean_absolute_difference_in_changes_between_members_as_percent_of_their_mean_size": 18.3}}}, {"quantity": "the wurtzite phase's C33, in GPa", "methods_and_checks": ["DFT, for one domain at 0 K, from structures that the learned potential PET-MAD proposed. Each functional has its own relaxations. Against measurements, the stiffness of stress-free cells in r²SCAN+rVV10 had errors of −16 to +14% (19 values) in AlN and its alloys."], "members": [{"member": "Ti", "r²SCAN+rVV10": 259.0, "r²SCAN": 261.0, "PBEsol": 235.0, "LDA": 241.0}, {"member": "Zr", "r²SCAN+rVV10": 233.0, "r²SCAN": 234.0, "PBEsol": 208.0, "LDA": 216.0}, {"member": "Hf", "r²SCAN+rVV10": 232.0, "r²SCAN": 234.0, "PBEsol": 209.0, "LDA": 216.0}, {"member": "Si", "r²SCAN+rVV10": 348.0, "r²SCAN": 347.0, "PBEsol": 321.0, "LDA": 336.0}], "agreement": {"margin": 1.5, "all methods": {"on_each_member's_sign": {"agree": 4, "disagree": 0}, "on_each_pair's_order": {"agree": 5, "disagree": 0, "too_close_to_tell": 1}}, "r²SCAN against r²SCAN+rVV10": {"on_each_member's_sign": {"agree": 4, "disagree": 0}, "on_each_pair's_order": {"agree": 5, "disagree": 0, "too_close_to_tell": 1}, "mean_difference": 1.0, "mean_absolute_difference_as_percent_of_the_mean_size": 0.6, "mean_absolute_difference_in_changes_between_members_as_percent_of_their_mean_size": 2.7}, "PBEsol against r²SCAN+rVV10": {"on_each_member's_sign": {"agree": 4, "disagree": 0}, "on_each_pair's_order": {"agree": 5, "disagree": 0, "too_close_to_tell": 1}, "mean_difference": -24.8, "mean_absolute_difference_as_percent_of_the_mean_size": 9.2, "mean_absolute_difference_in_changes_between_members_as_percent_of_their_mean_size": 3.5}, "LDA against r²SCAN+rVV10": {"on_each_member's_sign": {"agree": 4, "disagree": 0}, "on_each_pair's_order": {"agree": 5, "disagree": 0, "too_close_to_tell": 1}, "mean_difference": -15.8, "mean_absolute_difference_as_percent_of_the_mean_size": 5.9, "mean_absolute_difference_in_changes_between_members_as_percent_of_their_mean_size": 5.1}}}]}